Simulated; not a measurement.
{"formula": "Cs3Ca2InCl9", "space_group": "P-3m1", "property": "electric field gradients and quadrupole couplings", "method": {"name": "r²SCAN+rVV10", "program": "dft", "known_error": "In our tests on 74 crystals, none a known magnet or with a U, 83 quadrupole couplings lay typically 10% from the measured ones, but small ones can be far off, and in four salts with nearly degenerate d orbitals Fe's Mössbauer splittings were mostly 1.6 to 3 times too large."}, "notes": ["The gradients are for atoms at rest. Vzz is the tensor's principal value of largest size. A coupling is the size of eQVzz/h, for the isotope's tabulated quadrupole moment Q (Stone, IAEA, INDC(NDS)-0833, 2021). A site's number counts its element's sites in the structure's order.", "Spin–orbit coupling is left out, which can move the gradients at and beside In. In our tests it moved some heavy elements' by next to nothing, and Bi's in Bi₂Se₃ by over half.", "The gradients are those of the magnetic state, whose order, uneven filling of the orbitals or slight distortion can give a site a gradient or an asymmetry that the structure's symmetry forbids. Where it makes a site's atoms differ, the largest is given. An NQR line leaves out the hyperfine field of that order, which would split it.", "The remaining notes are on the crystal's structure and ground state.", "r²SCAN+rVV10 can choose the wrong magnetic order, or give one to a crystal that really has none."], "caution": "The crystal's structure or ground state is in some doubt; see the notes after the results.", "structure": {"cell": {"a": 7.613, "c": 9.326}, "sites": [["Cs", "1a", 0, 0, 0], ["Cs", "2d", "1/3", "2/3", 0.336], ["Ca", "2d", "1/3", "2/3", 0.836], ["In", "1b", 0, 0, 0.5], ["Cl", "3e", 0.5, 0, 0], ["Cl", "6i", 0.1676, 0.8324, 0.668]], "relaxed_in": "r²SCAN+rVV10", "starting_structure": "a calculated one from the Alexandria database"}, "values": {"sites": {"Cs1": {"Vzz_1e21_V_per_m2": -0.115, "asymmetry": 0.02, "isotope": "133Cs", "quadrupole_coupling_size_MHz": 0.0096, "highest_NQR_line_MHz": 0.0021}, "Cs2": {"Vzz_1e21_V_per_m2": 0.062, "asymmetry": 0.02, "isotope": "133Cs", "quadrupole_coupling_size_MHz": 0.0052, "highest_NQR_line_MHz": 0.0011}, "Ca": {"Vzz_1e21_V_per_m2": 0.031, "asymmetry": 0.0, "isotope": "43Ca", "quadrupole_coupling_size_MHz": 0.03, "highest_NQR_line_MHz": 0.006}, "In": {"Vzz_1e21_V_per_m2": -0.065, "asymmetry": 0.1, "isotope": "115In", "quadrupole_coupling_size_MHz": 1.22, "highest_NQR_line_MHz": 0.203}, "Cl1": {"Vzz_1e21_V_per_m2": 3.07, "asymmetry": 0.01, "Vzz_axis": "towards a neighbouring Ca", "isotope": "35Cl", "quadrupole_coupling_size_MHz": 6.07, "highest_NQR_line_MHz": 3.03}, "Cl2": {"Vzz_1e21_V_per_m2": 7.44, "asymmetry": 0.0, "Vzz_axis": "along its bonds to Ca and In", "isotope": "35Cl", "quadrupole_coupling_size_MHz": 14.7, "highest_NQR_line_MHz": 7.35}}}, "ground_state": {"method": "r²SCAN+rVV10", "program": "dft", "energy_above_hull_meV_per_atom": 62, "magnetic_order": "antiferromagnetic"}, "notes_on_the_results": {"notes": ["By Löwdin's projections, Cl1's p orbital along the axis of Vzz holds 1.81 electrons, and the two across it 1.86 each on average; Cl2's p orbital along the axis of Vzz holds 1.73 electrons, and the two across it 1.87 each on average. These counts move charge from anions to cations, so they compare only between sites with like neighbours, and to about 0.03 electron. In our tests an imbalance of under 0.2 electron followed the gradient poorly.", "The remaining notes are on the crystal's structure and ground state.", "At its size, the gap in r²SCAN+rVV10 is typically 20 to 40% too narrow, by our tests, and can be under half the real one."]}, "run_times": {"this_property": ["r²SCAN+rVV10 single point with electric field gradients (30 atoms, 72 k-points, spin-polarised): 1.7 min on 16 vCPUs (Intel Xeon).", "r²SCAN+rVV10 single point (30 atoms, 72 k-points, spin-polarised): 1.9 min on 16 vCPUs (Intel Xeon).", "Together these used 59 vCPU-minutes."]}}